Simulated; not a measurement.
{"series": "elimination from an adsorbed fragment, as the site changes (reaction: SiHCl* → Si* + HCl(g); crystal: Si; face: (001)-2×1; cover of the other sites: H)", "what_changes": "the site", "about": "These values are gathered from the members' own records, and the series may have further members that aren't given here. A pair of members is compared in the methods that have both. The methods disagree on it if two put it in opposite orders, each by more than any stated margin, and it's otherwise too close to tell if one is within that margin. Signs are counted likewise. A percentage is null where the mean size is within the margin. Agreement between methods doesn't show that they're right.", "quantities": [{"quantity": "the barrier from the lowest earlier minimum on the surface to the saddle, in eV", "methods_and_checks": [{"for": ["bridging neighbouring atoms of two dimers in one row (Si and Si)"], "about": "Plane-wave PAW DFT on slabs in the DFT code, with no zero-point terms. A learned potential proposed the structures, r²SCAN+rVV10 converged them, and any other method is a single point on those. This sort of step hasn't been checked against measurements. Where 17 of our saddles' energies from the gas were set against experiments, mostly for small molecules on silicon and metals, r²SCAN+rVV10 was off by 0.38 eV on average (70% of their mean size), and too low in 16. On the same structures the error was 0.30 eV (55%) in rev-vdW-DF2, 0.28 eV (51%) in RPBE. RPBE has no dispersion term, so can put a state that dispersion binds, as it does a large adsorbed molecule, far too high. The methods' agreement is therefore also counted without it."}, {"for": ["bridging the two atoms of one dimer (Si and Si)"], "about": "Plane-wave PAW DFT on slabs in the DFT code, with no zero-point terms. A learned potential proposed the structures, r²SCAN+rVV10 converged them, and any other method is a single point on those. This sort of step hasn't been checked against measurements. Where 17 of our saddles' energies from the gas were set against experiments, mostly for small molecules on silicon and metals, r²SCAN+rVV10 was off by 0.38 eV on average (70% of their mean size), and too low in 16. On the same structures the error was 0.30 eV (55%) in rev-vdW-DF2, 0.28 eV (51%) in RPBE. RPBE has no dispersion term, so can put a state that dispersion binds, as it does a large adsorbed molecule, far too high. The methods' agreement is therefore also counted without it. A value “on a cluster” is a hybrid's on the slab, corrected to the named method on a cluster that is cut from it, and so isn't independent of that hybrid's."}], "members": [{"member": "bridging neighbouring atoms of two dimers in one row (Si and Si)", "r²SCAN+rVV10": 2.46, "HSE06-D3(BJ)": 2.58, "rev-vdW-DF2": 2.28, "RPBE": 2.27, "ωB97M-V": 2.91}, {"member": "bridging the two atoms of one dimer (Si and Si)", "r²SCAN+rVV10": 2.63, "CCSD(T) on a cluster": 2.76, "HSE06-D3(BJ)": 2.62, "rev-vdW-DF2": 2.39, "RPBE": 2.39, "ωB97M-V on a cluster": 2.76}], "agreement": {"margin": 0.03, "all methods but RPBE and CCSD(T) on a cluster and ωB97M-V on a cluster": {"on_each_member's_sign": {"agree": 2, "disagree": 0}, "on_each_pair's_order": {"agree": 1, "disagree": 0}}, "all methods": {"on_each_member's_sign": {"agree": 2, "disagree": 0}, "on_each_pair's_order": {"agree": 1, "disagree": 0}}, "HSE06-D3(BJ) against r²SCAN+rVV10": {"on_each_member's_sign": {"agree": 2, "disagree": 0}, "on_each_pair's_order": {"agree": 1, "disagree": 0}, "mean_difference": 0.055, "mean_absolute_difference_as_percent_of_the_mean_size": 2.6, "mean_absolute_difference_in_changes_between_members_as_percent_of_their_mean_size": 76.5}, "rev-vdW-DF2 against r²SCAN+rVV10": {"on_each_member's_sign": {"agree": 2, "disagree": 0}, "on_each_pair's_order": {"agree": 1, "disagree": 0}, "mean_difference": -0.21, "mean_absolute_difference_as_percent_of_the_mean_size": 8.3, "mean_absolute_difference_in_changes_between_members_as_percent_of_their_mean_size": 35.3}, "RPBE against r²SCAN+rVV10": {"on_each_member's_sign": {"agree": 2, "disagree": 0}, "on_each_pair's_order": {"agree": 1, "disagree": 0}, "mean_difference": -0.215, "mean_absolute_difference_as_percent_of_the_mean_size": 8.4, "mean_absolute_difference_in_changes_between_members_as_percent_of_their_mean_size": 29.4}}}, {"quantity": "the largest rise on the whole way from the reactants to the products, any desorption included, in eV", "methods_and_checks": [{"for": ["bridging neighbouring atoms of two dimers in one row (Si and Si)"], "about": "Plane-wave PAW DFT on slabs in the DFT code, with no zero-point terms. A learned potential proposed the structures, r²SCAN+rVV10 converged them, and any other method is a single point on those. This sort of step hasn't been checked against measurements. Where 17 of our saddles' energies from the gas were set against experiments, mostly for small molecules on silicon and metals, r²SCAN+rVV10 was off by 0.38 eV on average (70% of their mean size), and too low in 16. On the same structures the error was 0.30 eV (55%) in rev-vdW-DF2, 0.28 eV (51%) in RPBE. RPBE has no dispersion term, so can put a state that dispersion binds, as it does a large adsorbed molecule, far too high. The methods' agreement is therefore also counted without it."}, {"for": ["bridging the two atoms of one dimer (Si and Si)"], "about": "Plane-wave PAW DFT on slabs in the DFT code, with no zero-point terms. A learned potential proposed the structures, r²SCAN+rVV10 converged them, and any other method is a single point on those. This sort of step hasn't been checked against measurements. Where 17 of our saddles' energies from the gas were set against experiments, mostly for small molecules on silicon and metals, r²SCAN+rVV10 was off by 0.38 eV on average (70% of their mean size), and too low in 16. On the same structures the error was 0.30 eV (55%) in rev-vdW-DF2, 0.28 eV (51%) in RPBE. RPBE has no dispersion term, so can put a state that dispersion binds, as it does a large adsorbed molecule, far too high. The methods' agreement is therefore also counted without it. A value “on a cluster” is a hybrid's on the slab, corrected to the named method on a cluster that is cut from it, and so isn't independent of that hybrid's."}], "members": [{"member": "bridging neighbouring atoms of two dimers in one row (Si and Si)", "r²SCAN+rVV10": 2.46, "HSE06-D3(BJ)": 2.58, "rev-vdW-DF2": 2.28, "RPBE": 2.27, "ωB97M-V": 2.91}, {"member": "bridging the two atoms of one dimer (Si and Si)", "r²SCAN+rVV10": 2.63, "CCSD(T) on a cluster": 2.76, "HSE06-D3(BJ)": 2.62, "rev-vdW-DF2": 2.39, "RPBE": 2.39, "ωB97M-V on a cluster": 2.76}], "agreement": {"margin": 0.03, "all methods but RPBE and CCSD(T) on a cluster and ωB97M-V on a cluster": {"on_each_member's_sign": {"agree": 2, "disagree": 0}, "on_each_pair's_order": {"agree": 1, "disagree": 0}}, "all methods": {"on_each_member's_sign": {"agree": 2, "disagree": 0}, "on_each_pair's_order": {"agree": 1, "disagree": 0}}, "HSE06-D3(BJ) against r²SCAN+rVV10": {"on_each_member's_sign": {"agree": 2, "disagree": 0}, "on_each_pair's_order": {"agree": 1, "disagree": 0}, "mean_difference": 0.055, "mean_absolute_difference_as_percent_of_the_mean_size": 2.6, "mean_absolute_difference_in_changes_between_members_as_percent_of_their_mean_size": 76.5}, "rev-vdW-DF2 against r²SCAN+rVV10": {"on_each_member's_sign": {"agree": 2, "disagree": 0}, "on_each_pair's_order": {"agree": 1, "disagree": 0}, "mean_difference": -0.21, "mean_absolute_difference_as_percent_of_the_mean_size": 8.3, "mean_absolute_difference_in_changes_between_members_as_percent_of_their_mean_size": 35.3}, "RPBE against r²SCAN+rVV10": {"on_each_member's_sign": {"agree": 2, "disagree": 0}, "on_each_pair's_order": {"agree": 1, "disagree": 0}, "mean_difference": -0.215, "mean_absolute_difference_as_percent_of_the_mean_size": 8.4, "mean_absolute_difference_in_changes_between_members_as_percent_of_their_mean_size": 29.4}}}, {"quantity": "the reaction energy, in eV", "methods_and_checks": [{"for": ["bridging neighbouring atoms of two dimers in one row (Si and Si)"], "about": "Plane-wave PAW DFT on slabs in the DFT code, with no zero-point terms. A learned potential proposed the structures, r²SCAN+rVV10 converged them, and any other method is a single point on those. This sort of step hasn't been checked against measurements. Where 17 of our saddles' energies from the gas were set against experiments, mostly for small molecules on silicon and metals, r²SCAN+rVV10 was off by 0.38 eV on average (70% of their mean size), and too low in 16. On the same structures the error was 0.30 eV (55%) in rev-vdW-DF2, 0.28 eV (51%) in RPBE. RPBE has no dispersion term, so can put a state that dispersion binds, as it does a large adsorbed molecule, far too high. The methods' agreement is therefore also counted without it."}, {"for": ["bridging the two atoms of one dimer (Si and Si)"], "about": "Plane-wave PAW DFT on slabs in the DFT code, with no zero-point terms. A learned potential proposed the structures, r²SCAN+rVV10 converged them, and any other method is a single point on those. This sort of step hasn't been checked against measurements. Where 17 of our saddles' energies from the gas were set against experiments, mostly for small molecules on silicon and metals, r²SCAN+rVV10 was off by 0.38 eV on average (70% of their mean size), and too low in 16. On the same structures the error was 0.30 eV (55%) in rev-vdW-DF2, 0.28 eV (51%) in RPBE. RPBE has no dispersion term, so can put a state that dispersion binds, as it does a large adsorbed molecule, far too high. The methods' agreement is therefore also counted without it. A value “on a cluster” is a hybrid's on the slab, corrected to the named method on a cluster that is cut from it, and so isn't independent of that hybrid's."}], "members": [{"member": "bridging neighbouring atoms of two dimers in one row (Si and Si)", "r²SCAN+rVV10": 2.25, "HSE06-D3(BJ)": 2.23, "rev-vdW-DF2": 2.07, "RPBE": 1.86, "ωB97M-V": 2.34}, {"member": "bridging the two atoms of one dimer (Si and Si)", "r²SCAN+rVV10": 2.57, "HSE06-D3(BJ)": 2.53, "rev-vdW-DF2": 2.25, "RPBE": 2.02, "ωB97M-V on a cluster": 2.44}], "agreement": {"margin": 0.03, "all methods but RPBE and ωB97M-V on a cluster": {"on_each_member's_sign": {"agree": 2, "disagree": 0}, "on_each_pair's_order": {"agree": 1, "disagree": 0}}, "all methods": {"on_each_member's_sign": {"agree": 2, "disagree": 0}, "on_each_pair's_order": {"agree": 1, "disagree": 0}}, "HSE06-D3(BJ) against r²SCAN+rVV10": {"on_each_member's_sign": {"agree": 2, "disagree": 0}, "on_each_pair's_order": {"agree": 1, "disagree": 0}, "mean_difference": -0.03, "mean_absolute_difference_as_percent_of_the_mean_size": 1.2, "mean_absolute_difference_in_changes_between_members_as_percent_of_their_mean_size": 6.3}, "rev-vdW-DF2 against r²SCAN+rVV10": {"on_each_member's_sign": {"agree": 2, "disagree": 0}, "on_each_pair's_order": {"agree": 1, "disagree": 0}, "mean_difference": -0.25, "mean_absolute_difference_as_percent_of_the_mean_size": 10.4, "mean_absolute_difference_in_changes_between_members_as_percent_of_their_mean_size": 43.7}, "RPBE against r²SCAN+rVV10": {"on_each_member's_sign": {"agree": 2, "disagree": 0}, "on_each_pair's_order": {"agree": 1, "disagree": 0}, "mean_difference": -0.47, "mean_absolute_difference_as_percent_of_the_mean_size": 19.5, "mean_absolute_difference_in_changes_between_members_as_percent_of_their_mean_size": 50.0}}}]}